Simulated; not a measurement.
{"formula": "ZnMn2O4", "space_group": "I4_1/amd", "property": "the optical frequencies, with the atoms that move in each", "method": {"name": "lattice dynamics at Γ, starting from the crystal as relaxed in vdW-DF-cx", "program": "VASP 6.6.1", "run_in": "vdW-DF-cx", "as_run": ["VASP calculated the vibrations at Γ from displacements in vdW-DF-cx, for the relaxed crystal, in its magnetic order and averaged over that order's domains."], "in_general": "The harmonic frequencies at the zone centre of the primitive cell are calculated in the ground state's own method and magnetic order, for a metal or an insulator. They leave out the longitudinal shift, anharmonicity and the rest of the zone, so they can't show that a crystal is stable. Against 15 or more crystals' measurements, r²SCAN's and HSE06's highest frequency was typically 2 or 3% off, more if soft. Our DFT code gives the force constants, or VASP the forces on displaced atoms, from which our own scripts take them. The scripts impose the crystal's symmetry and the acoustic sum rule, and find the modes."}, "values": {"lowest_optical_vibration_at_Γ_in_cm⁻¹": 118, "highest_vibration_at_Γ_without_the_longitudinal_shift_in_cm⁻¹": 652}, "structure": {"origin_choice": 2, "cell": {"a": 5.686, "c": 9.235}, "sites": [["Zn", "4a", 0, 0.75, 0.125], ["Mn", "8d", 0, 0, 0.5], ["O", "16h", 0, 0.024, 0.2552]], "relaxed_in": "vdW-DF-cx", "starting_structure": "a measured one from the Crystallography Open Database"}, "notes_on_the_results": {"notes": ["VASP calculated the vibrations at Γ from displacements in vdW-DF-cx, for the relaxed crystal, in its magnetic order and averaged over that order's domains.", "Optical vibrations at Γ in cm⁻¹, each with the element that has the largest share of its kinetic energy: 118 (×2, 66% Mn), 146 (×2, 68% Mn), 158 (82% Zn), 158 (51% Zn), 160 (×2, 89% Zn), 190 (98% Mn), 213 (82% Mn), 233 (×2, 44% O), 257 (89% Mn), 260 (69% O), 277 (×2, 92% O), 289 (100% O), 334 (83% O), 342 (57% Mn), 348 (×2, 64% O), 352 (61% Mn), 381 (100% O), 398 (100% O), 417 (69% O), 457 (82% O), 483 (×2, 96% O), 490 (×2, 66% O), 509 (89% O), 562 (×2, 100% O), 589 (79% O), 596 (×2, 73% O), 610 (98% O), 645 (86% O), 652 (100% O). In a polar crystal these are the transverse frequencies.", "Each element's frequency in cm⁻¹, if one of its atoms moved in every primitive cell, all in step, with the other atoms held, as a root mean square over sites and directions: Zn 197, Mn 295 and O 449. The root mean square of all the frequencies at Γ, with the three acoustic ones as zero, is 382 cm⁻¹."]}, "run_times": {"this_calculation": ["VASP, vdW-DF-cx forces in one displaced cell for Γ phonons, 11 runs (14 atoms, 144 k-points, spin-polarised): 5.0 to 7.7 min each on 16 vCPUs, summing to 72 min."]}}